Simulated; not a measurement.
{"formula": "SiO2", "space_group": "Cmcm", "property": "effective masses", "method": {"name": "r²SCAN without spin–orbit coupling or phonons, as the bare bands' conductivity masses, averaged over each edge's carriers at 300 K", "program": "The DFT code and BoltzTraP2 26.3.1", "known_error": "In our tests against HSE06 with spin–orbit coupling, r²SCAN's mean masses were 8% off for the electrons of 12 semiconductors and 13% off for the holes of nine, which were mostly too light."}, "notes": ["A carrier's mass is the harmonic mean over directions.", "The distance to the next band is the least at one k-point, among the states within 0.1 eV of the edge.", "Values are capped at 50 mₑ. A heavier mass is only rough, and the interpolation's noise can make it far too light.", "The remaining notes are on the crystal's structure and ground state.", "A crystal with this formula and space group has been made, but this one began from another, predicted structure, and needn't have the same arrangement of atoms.", "The gap in r²SCAN is typically 20 to 30% too narrow, by our tests."], "caution": "The crystal's structure or ground state is in some doubt; see the notes after the results.", "structure": {"cell": {"a": 9.61, "b": 10.325, "c": 8.999}, "sites": [["Si", "16h", 0.1638, 0.1352, 0.0755], ["O", "8d", 0.25, 0.25, 0], ["O", "8e", 0.2084, 0, 0], ["O", "8f", 0, 0.161, 0.0504], ["O", "8g", 0.1991, 0.1294, 0.25]], "relaxed_in": "r²SCAN", "starting_structure": "a calculated one from the Open Quantum Materials Database"}, "values": {"electron_mass_mₑ": 0.64, "electron_masses_by_direction_mₑ": {"along c": 0.61, "along b": 0.65, "along a": 0.66}, "electron_density_of_states_mass_mₑ": 0.64, "effective_density_of_conduction_states_at_300_K_per_cm3": 1.3e+19, "conduction_bottom_at": "Γ", "distance_to_the_next_conduction_band_eV": 1.64, "hole_mass_mₑ": 2.0, "hole_masses_by_direction_mₑ": {"along c": 1.1, "along b": 1.9, "along a": "over 50"}, "hole_density_of_states_mass_mₑ": 4.3, "effective_density_of_valence_states_at_300_K_per_cm3": 2.3e+20, "valence_top_at": "Γ", "distance_to_the_next_valence_band_eV": 0.09}, "measured": ["Measured on SiO2 (amorphous): electron mass 0.5 m_e (film, tunnelling effective mass, thermally grown thin oxide, Fowler-Nordheim tunnelling)."], "ground_state": {"method": "r²SCAN", "program": "dft", "energy_above_hull_meV_per_atom": 21, "magnetic_order": "none"}, "notes_on_the_results": {"notes": ["Holes, whose edge lies at Γ: 1.07 mₑ along c, 1.86 along b and 83 along a, with a harmonic mean of 2.01. Their density-of-states mass, with all bands and valleys, is 4.32 mₑ. At the edge's own wavevector, the next band lies 0.21 eV lower. Among the states within 0.1 eV of the edge, that vertical distance falls to about 0.09 eV.", "The remaining notes are on the crystal's structure and ground state.", "The crystal lies 21 meV per atom above another structure of this formula, a measured one (COD 9005017) in space group P3_221."]}, "run_times": {"this_property": ["r²SCAN single point with band energies, 5 runs (24 atoms, 32 k-points): from 8 s (bands at 32 k-points) to 29 s (bands at 320 k-points) on 16 vCPUs (Intel Xeon), summing to 1.9 min.", "BoltzTraP2, band interpolation and Boltzmann transport (24 atoms, 7 bands, 418 irreducible k-points): 6 s on 4 vCPUs (AMD EPYC).", "Together these used 30 vCPU-minutes."]}}